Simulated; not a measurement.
{"series": "the step X• + NH₃ → X–NH₂ + H (X is the site's own atom), at the dangling bonds in a stack of HfO₂ on GaAs(110)", "what_changes": "the site", "about": "These values are gathered from the members' own records, and the series may have further members that aren't given here. A pair of members is compared in the methods that have both. The methods disagree on it if two put it in opposite orders, each by more than any stated margin, and it's otherwise too close to tell if one is within that margin. Signs are counted likewise. A percentage is null where the mean size is within the margin. Agreement between methods doesn't show that they're right.", "quantities": [{"quantity": "the reverse barrier, in eV", "methods_and_checks": ["Plane-wave PAW DFT, with waves that fade out about a cutoff of 510 eV and end at 561, the one k-point (¼, ¼, ¼) and 0.01 eV of Gaussian smearing. A learned potential proposed each route, and r²SCAN and HSE06 each relaxed its ends and its elastic band, unless a member's note says otherwise. The other hybrids are single points on HSE06's path, and the other functionals on r²SCAN's. Each member has its own lowest route, so the partner atoms can differ, as well as what the series changes. A route has a start and an end. Each is this route's own local minimum, with the reactants or the products side by side, and their lowest form can lie well under it. A site alone was relaxed once from the clean stack's structure, with no search for lower forms. Against 10 measured activation energies of H₂'s reaction with dangling bonds and of the H's loss, with zero-point terms, HSE06 was 0.35 eV off on average (16% of their size). That missed our marks, but beat predicting no change between like cases. The others' mean misses were: HISS 0.36 eV (17%), r²SCAN 0.39 eV (18%). At the Si and Ge of a channel, its barriers counted from H₂ in the gas were on average 0.33 eV too low (21%), and its energies to free an H atom 0.48 eV too high (18%). Some of the measured barriers count from H₂ dissolved in the oxide, which could move that first error by 0.1 eV (6%) either way. Those are all in Si, SiGe, SiC or SiO₂, and no other material's, passivant's or step's energy was checked. On HfO₂ on GaAs(110): Its faces' As was allowed to bond to the film's metal but not to O, which sets a large dipole. One As atom there is threefold. In HSE06 the film's bands, and probably its defects' levels with them, lie 1.1 eV lower against the channel than on a cation-terminated (001) face, and the barrier for electrons is 1.0 eV in place of 2.1."], "members": [{"member": "a dangling bond on As, backed by three Ga, at H110, 1.2 Å into the GaAs from interface 2, the lower (110) face of GaAs under HfO₂", "note": "In HSE06 and r²SCAN the H that is given off ends bonded to As12 and Hf152, and not as a free atom. In r²SCAN the path from the end has to climb at least 0.55 eV out of a well past the top, which is more than its barrier. So no rate is given that way. In r²SCAN the path passes a well of at least 0.55 eV, so it is more than one step, and only one of its tops was climbed.", "HSE06": 0.33, "HISS": 0.33, "LC-ωPBE": 0.29, "r²SCAN": 0.35, "r²SCAN+rVV10": 0.34, "RPBE": 0.34}, {"member": "a dangling bond on Ga, backed by three As, at H104, 1.0 Å into the GaAs from interface 2, the lower (110) face of GaAs under HfO₂", "note": "In HSE06 and r²SCAN the H that is given off ends bonded to As9, and not as a free atom.", "HSE06": 0.99, "HISS": 1.12, "LC-ωPBE": 1.2, "r²SCAN": 0.95, "r²SCAN+rVV10": 0.94, "RPBE": 0.77}], "agreement": {"margin": 0.05, "all methods": {"on_each_member's_sign": {"agree": 2, "disagree": 0}, "on_each_pair's_order": {"agree": 1, "disagree": 0}}, "HISS against HSE06": {"on_each_member's_sign": {"agree": 2, "disagree": 0}, "on_each_pair's_order": {"agree": 1, "disagree": 0}, "mean_difference": 0.065, "mean_absolute_difference_as_percent_of_the_mean_size": 9.8, "mean_absolute_difference_in_changes_between_members_as_percent_of_their_mean_size": 19.7}, "LC-ωPBE against HSE06": {"on_each_member's_sign": {"agree": 2, "disagree": 0}, "on_each_pair's_order": {"agree": 1, "disagree": 0}, "mean_difference": 0.085, "mean_absolute_difference_as_percent_of_the_mean_size": 18.9, "mean_absolute_difference_in_changes_between_members_as_percent_of_their_mean_size": 37.9}, "r²SCAN against HSE06": {"on_each_member's_sign": {"agree": 2, "disagree": 0}, "on_each_pair's_order": {"agree": 1, "disagree": 0}, "mean_difference": -0.01, "mean_absolute_difference_as_percent_of_the_mean_size": 4.5, "mean_absolute_difference_in_changes_between_members_as_percent_of_their_mean_size": 9.1}, "r²SCAN+rVV10 against HSE06": {"on_each_member's_sign": {"agree": 2, "disagree": 0}, "on_each_pair's_order": {"agree": 1, "disagree": 0}, "mean_difference": -0.02, "mean_absolute_difference_as_percent_of_the_mean_size": 4.5, "mean_absolute_difference_in_changes_between_members_as_percent_of_their_mean_size": 9.1}, "RPBE against HSE06": {"on_each_member's_sign": {"agree": 2, "disagree": 0}, "on_each_pair's_order": {"agree": 1, "disagree": 0}, "mean_difference": -0.105, "mean_absolute_difference_as_percent_of_the_mean_size": 17.4, "mean_absolute_difference_in_changes_between_members_as_percent_of_their_mean_size": 34.8}}}, {"quantity": "the top's height over the separated reactants, with the site neutral, any molecule in the gas and any carrier at the band edge of GaAs, in eV", "methods_and_checks": ["Plane-wave PAW DFT, with waves that fade out about a cutoff of 510 eV and end at 561, the one k-point (¼, ¼, ¼) and 0.01 eV of Gaussian smearing. A learned potential proposed each route, and r²SCAN and HSE06 each relaxed its ends and its elastic band, unless a member's note says otherwise. The other hybrids are single points on HSE06's path, and the other functionals on r²SCAN's. Each member has its own lowest route, so the partner atoms can differ, as well as what the series changes. A route has a start and an end. Each is this route's own local minimum, with the reactants or the products side by side, and their lowest form can lie well under it. A site alone was relaxed once from the clean stack's structure, with no search for lower forms. Against 10 measured activation energies of H₂'s reaction with dangling bonds and of the H's loss, with zero-point terms, HSE06 was 0.35 eV off on average (16% of their size). That missed our marks, but beat predicting no change between like cases. The others' mean misses were: HISS 0.36 eV (17%), r²SCAN 0.39 eV (18%). At the Si and Ge of a channel, its barriers counted from H₂ in the gas were on average 0.33 eV too low (21%), and its energies to free an H atom 0.48 eV too high (18%). Some of the measured barriers count from H₂ dissolved in the oxide, which could move that first error by 0.1 eV (6%) either way. Those are all in Si, SiGe, SiC or SiO₂, and no other material's, passivant's or step's energy was checked. On HfO₂ on GaAs(110): Its faces' As was allowed to bond to the film's metal but not to O, which sets a large dipole. One As atom there is threefold. In HSE06 the film's bands, and probably its defects' levels with them, lie 1.1 eV lower against the channel than on a cation-terminated (001) face, and the barrier for electrons is 1.0 eV in place of 2.1."], "members": [{"member": "a dangling bond on As, backed by three Ga, at H110, 1.2 Å into the GaAs from interface 2, the lower (110) face of GaAs under HfO₂", "note": "In HSE06 and r²SCAN the H that is given off ends bonded to As12 and Hf152, and not as a free atom. In r²SCAN the path from the end has to climb at least 0.55 eV out of a well past the top, which is more than its barrier. So no rate is given that way. In r²SCAN the path passes a well of at least 0.55 eV, so it is more than one step, and only one of its tops was climbed.", "HSE06": 2.15, "HISS": 2.19, "LC-ωPBE": 2.25, "r²SCAN": 1.85, "r²SCAN+rVV10": 1.53, "RPBE": 2.72}, {"member": "a dangling bond on Ga, backed by three As, at H104, 1.0 Å into the GaAs from interface 2, the lower (110) face of GaAs under HfO₂", "note": "In HSE06 and r²SCAN the H that is given off ends bonded to As9, and not as a free atom.", "HSE06": 1.27, "HISS": 1.23, "LC-ωPBE": 1.1, "r²SCAN": 0.97, "r²SCAN+rVV10": 0.7, "RPBE": 1.96}], "agreement": {"margin": 0.05, "all methods": {"on_each_member's_sign": {"agree": 2, "disagree": 0}, "on_each_pair's_order": {"agree": 1, "disagree": 0}}, "HISS against HSE06": {"on_each_member's_sign": {"agree": 2, "disagree": 0}, "on_each_pair's_order": {"agree": 1, "disagree": 0}, "mean_difference": 0.0, "mean_absolute_difference_as_percent_of_the_mean_size": 2.3, "mean_absolute_difference_in_changes_between_members_as_percent_of_their_mean_size": 9.1}, "LC-ωPBE against HSE06": {"on_each_member's_sign": {"agree": 2, "disagree": 0}, "on_each_pair's_order": {"agree": 1, "disagree": 0}, "mean_difference": -0.035, "mean_absolute_difference_as_percent_of_the_mean_size": 7.9, "mean_absolute_difference_in_changes_between_members_as_percent_of_their_mean_size": 30.7}, "r²SCAN against HSE06": {"on_each_member's_sign": {"agree": 2, "disagree": 0}, "on_each_pair's_order": {"agree": 1, "disagree": 0}, "mean_difference": -0.3, "mean_absolute_difference_as_percent_of_the_mean_size": 17.5, "mean_absolute_difference_in_changes_between_members_as_percent_of_their_mean_size": 0.0}, "r²SCAN+rVV10 against HSE06": {"on_each_member's_sign": {"agree": 2, "disagree": 0}, "on_each_pair's_order": {"agree": 1, "disagree": 0}, "mean_difference": -0.595, "mean_absolute_difference_as_percent_of_the_mean_size": 34.8, "mean_absolute_difference_in_changes_between_members_as_percent_of_their_mean_size": 5.7}, "RPBE against HSE06": {"on_each_member's_sign": {"agree": 2, "disagree": 0}, "on_each_pair's_order": {"agree": 1, "disagree": 0}, "mean_difference": 0.63, "mean_absolute_difference_as_percent_of_the_mean_size": 36.8, "mean_absolute_difference_in_changes_between_members_as_percent_of_their_mean_size": 13.6}}}]}